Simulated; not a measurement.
{"formula": "CuZn2Ga8", "space_group": "P4/mmm", "property": "plasma frequency and Fermi velocity", "method": {"name": "r²SCAN", "program": "The DFT code and BoltzTraP2 26.3.1", "known_error": "In our tests on 28 metals, its plasma frequencies missed the measured ones by 13% in the median and were mostly too high, most of all in the magnets Fe and FeSn, at 1.7 and 2.6 times the measured."}, "notes": ["BoltzTraP2 interpolated the bands from 1800 irreducible k-points. The sums over the Fermi surface are at 300 K, without spin–orbit coupling. The plasma frequency is Drude's, unscreened. All electrons are taken to have one mean free path λ, which isn't calculated. Correlations that make electrons heavier are left out."], "values": {"plasma_frequency_eV": 9.14, "rms_fermi_velocity_1e5_m_per_s": 12.7, "resistivity_times_mean_free_path_1e-16_ohm_m2": 7.81, "lowest_plasma_frequency_eV": 8.32, "highest_plasma_frequency_eV": 9.53, "resistivity_times_mean_free_path_along_best_axis_1e-16_ohm_m2": 7.26, "resistivity_times_mean_free_path_along_worst_axis_1e-16_ohm_m2": 9.18}, "structure": {"cell": {"a": 3.999, "c": 11.465}, "sites": [["Cu", "1a", 0, 0, 0], ["Zn", "2g", 0, 0, 0.3244], ["Ga", "2e", 0, 0.5, 0.5], ["Ga", "2h", 0.5, 0.5, 0.3081], ["Ga", "4i", 0, 0.5, 0.1342]], "relaxed_in": "r²SCAN", "starting_structure": "a calculated one from the Alexandria database"}, "ground_state": {"method": "r²SCAN", "program": "dft", "energy_above_hull_meV_per_atom": 123, "magnetic_order": "none"}, "notes_on_the_results": {"notes": ["The plasma frequency is 9.53 eV in the ab plane and 8.32 along c, with a root mean square of 9.14. On their own k-mesh, these sums have 0.33 states per eV and atom at the Fermi level.", "The resistivity times λ is 7.26 × 10⁻¹⁶ Ω m² in the ab plane and 9.18 along c, with a harmonic mean of 7.81."]}, "run_times": {"this_property": ["r²SCAN single point with band energies (11 atoms, 256 k-points, bands at 50 k-points): 16 s on 4 vCPUs (AMD EPYC).", "r²SCAN single point with band energies, 9 runs (11 atoms, 256 k-points): from 6 s (bands at 126 k-points) to 30 s (bands at 900 k-points) on 16 vCPUs (AMD EPYC), summing to 2.8 min.", "BoltzTraP2, band interpolation and Boltzmann transport, 5 runs (11 atoms, 10 bands): from 24 s (288 irreducible k-points) to 57 s (1,800 irreducible k-points) on 4 vCPUs (AMD EPYC), summing to 2.8 min.", "Together these used 57 vCPU-minutes."]}}